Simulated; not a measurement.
{"formula": "Ti2TaZn", "space_group": "P4/mmm", "property": "optical response and colour of a metal", "method": {"name": "r²SCAN", "program": "dft", "known_error": "In our tests on 21 metals, its reflectance near 633 nm missed the measured one by 4 percentage points in the median, but by 19 to 28 in copper, TiN and AuAl₂, and in an earlier test by 38 in VN."}, "notes": ["The spectrum is that of independent particles, without local fields or spin–orbit coupling. The free electrons' damping isn't calculated, but taken as 0.1 eV. The transitions between bands are smeared by 0.1 eV, and their lifetimes, which would smooth peaks and dips, are left out.", "A reflectance is a flat surface's at normal incidence, and the colour is that of its mirror reflection in daylight. They and ε are means over polarisations. The film is free-standing and has that mean ε, and the sunlight is AM1.5G. The sphere is far smaller than the wavelength, and a value for a range is a mean over photon energy.", "These are the figures of the magnetic order that is given, and can change much with that order. The plasma energy and colour can be far off if the moments are false.", "The lowest plasmon is taken as the first energy at which ε₁ rises through zero with an ε₂ under 2, or under 5 if that zero is sharp. The strongest peak of energy loss can lie far higher. Over 8 eV ε₁ often grazes zero, so the plasmon can be many eV wide, and another zero could have counted. Its energy hasn't been tested against measurement.", "The remaining notes are on the crystal's structure and ground state.", "r²SCAN can give a metal moments that are too large, or that the real one lacks, and can choose the wrong order."], "caution": "The crystal's structure or ground state is in some doubt; see the notes after the results.", "structure": {"cell": {"a": 2.786, "c": 8.583}, "sites": [["Ti", "2g", 0, 0, 0.2673], ["Ta", "1c", 0.5, 0.5, 0], ["Zn", "1d", 0.5, 0.5, 0.5]], "relaxed_in": "r²SCAN", "starting_structure": "a calculated one from the Alexandria database"}, "values": {"unscreened_plasma_energy_of_free_electrons_eV": 4.63, "least_unscreened_plasma_energy_over_polarisations_eV": 3.36, "polarisation_of_plasmon_and_onset": "across c", "lowest_plasmon_eV": 17.19, "interband_onset_eV": null, "reflectance_percent": {"450 nm": 51, "550 nm": 52, "633 nm": 53, "650 nm": 53}, "permittivity_at_633_nm": {"ε1": 1.7, "ε2": 21}, "interband_ε2": {"0.5 eV": 73, "0.75 eV": 46, "1 eV": 31, "1.25 eV": 24, "1.5 eV": 19, "2 eV": 20, "3 eV": 16, "5 eV": 9.4}, "colour_CIELAB": {"L*": 77, "a*": 2, "b*": 1, "C*": 2}, "sunlight_absorbed_by_an_opaque_piece_percent": 41, "daylight_through_a_10_nm_film_percent": 24, "width_of_hyperbolic_range_eV": 0.0, "absorption_of_a_small_sphere_in_water_um2_per_um3": {"400 to 700 nm": 14, "700 to 1350 nm": 6.2}, "mean_interband_ε2_from_800_to_2500_nm": 35}, "ground_state": {"method": "r²SCAN", "program": "dft", "energy_above_hull_meV_per_atom": 58, "magnetic_order": "ferromagnetic", "kind_of_order_is_decided_in_this_method": false}, "notes_on_the_results": {"notes": ["The free electrons' plasma energy is 4.63 eV (5.1 across c and 3.4 along c). The plasmon is given for light polarised across c, where the crystal conducts best. That polarisation's ε₁ first rises through zero at 1.62 eV, but with an ε₂ of 18 that is too damped to count as a plasmon. The lowest zero that is sharp, or has little loss, is the plasmon at 17.19 eV.", "For light polarised across c, the ε₂ of the transitions between bands is already over 1 at 0.3 eV, the lowest energy that is looked at, so no onset is given. A clear window, in which it stays under 1 just above the plasmon, is looked for only where the plasmon lies under 5 eV.", "At 633 nm, by axis, ε is 3.3 + 22i across c and −1.4 + 19i along c.", "The absorption of a small sphere of it in water has no strong, clear peak between 0.5 and 5 eV, but rises to 51 μm² per μm³ by 5 eV. The sphere's plasmon needs ε₁ near −3.5 and a small ε₂.", "From 1.62 eV to 3.00 eV, ε₁ is negative for one polarisation and positive for another, and that is the widest of several such stretches. But to count as hyperbolic it has to be larger in size than ε₂ in both, and no such range is 0.05 eV wide. Within that stretch it comes nearest at 2.35 eV, where ε is 2.2 + 18i across c and −1.9 + 15i along c.", "The remaining notes are on the crystal's structure and ground state.", "The crystal's relaxation began in space group C2/m with 4 atoms in the primitive cell, and ended within 0.03 Å of the higher symmetry of space group P4/mmm.", "The magnetic order is undecided, since the lowest states are too close to rank with confidence."]}, "run_times": {"this_property": ["r²SCAN single point with independent-particle optics (4 atoms, 3,200 k-points, 63 bands, k·p interpolation between the k-points, spin-polarised): 82 s on 16 vCPUs (Intel Xeon)."]}}